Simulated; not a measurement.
{"formula": "Cs2W3O9(TeO3)", "space_group": "P6_3", "property": "relaxed structure and ground state", "method": {"name": "MS2", "program": "VASP 6.6.1", "in_general": "The crystal is relaxed with density functional theory in VASP, a plane-wave PAW code, using MS2, a meta-GGA functional, with spin. DFT starts from a learned potential's guess (PET-MAD or PET-OMat) where that lies near the starting structure, and from the starting structure too where the guess goes far. A few collinear magnetic orders are tried wherever a moment survives, and the relaxation keeps the starting symmetry unless such an order lowers it. All this is at 0 K, for perfectly ordered crystals, without zero-point energy, spin–orbit coupling, a Hubbard U or long-range dispersion forces. VASP gives the energies, forces and stresses, and our own optimiser moves the atoms and the cell, with the stress corrected for the finite cutoff. In our tests, runs on one structure settled in states up to 0.17 eV per atom apart, and volumes were up to 8% too small."}, "structure": {"cell": {"a": 7.329, "c": 12.568}, "sites": [["Cs", "2b", "1/3", "2/3", 0], ["Cs", "2b", "1/3", "2/3", 0.361], ["W", "6c", 0.1493, 0.338, 0.6664], ["Te", "2a", 0, 0, 0.4316], ["O", "6c", 0.09, 0.5483, 0.6301], ["O", "6c", 0.1214, 0.2475, 0.1743], ["O", "6c", 0.1279, 0.8651, 0.5025], ["O", "6c", 0.1932, 0.3861, 0.8028]], "relaxed_in": "MS2", "starting_structure": "a measured one from the Crystallography Open Database", "before_relaxation": {"space_group": "P6_3", "cell": {"a": 7.328, "c": 12.408}, "sites": [["Cs", "2b", "1/3", "2/3", 0], ["Cs", "2b", "1/3", "2/3", 0.3569], ["W", "6c", 0.1459, 0.3387, 0.6635], ["Te", "2a", 0, 0, 0.4269], ["O", "6c", 0.0883, 0.5483, 0.6253], ["O", "6c", 0.1226, 0.2493, 0.1731], ["O", "6c", 0.1284, 0.8664, 0.4988], ["O", "6c", 0.1942, 0.39, 0.8012]]}}, "values": {"volume_Å3_per_atom": 16.24, "density_g_per_cm3": 6.46, "formation_energy_eV_per_atom": -2.049, "band_gap_eV": 3.0, "least_direct_gap_eV": 3.0, "magnetic_order": "none"}, "measured": ["Measured at an unlisted temperature: a = 7.328 Å and c = 12.408 Å (Zhao et al., Crystal Growth & Design, 2015; COD 4513481). The relaxed volume is 1.3% larger. In the measured cell, the relaxed fractional coordinates put every atom within 0.04 Å of its measured place."], "notes_on_the_results": {"notes": ["Relaxed Cs₂W₃O₉(TeO₃): space group P6_3, 36 atoms in the primitive cell, 16.24 Å³ per atom, 6.46 g/cm³", "Neighbours: Cs1 has 15 O at 3.05 to 3.72 Å. Cs2 has 15 O (3 at 3.12 and 12 at 3.55 to 3.75 Å) [3 more O at 3.95 Å]. W has 6 O at 1.75 to 2.12 Å [WO₆ octahedron, uneven bonds, angles 81 to 100°]. Te has 3 O at 1.89 Å [TeO₃ trigonal pyramid]. O1 has 2 W at 1.85 and 2.01 Å (139° apart) and 1 Cs at 3.15 Å. O2 has 2 W at 1.84 and 2.01 Å (150° apart) and 2 Cs at 3.45 and 3.55 Å. O3 has 1 Te at 1.89 Å, 1 W at 2.12 Å (Te–O–W 131°) and 3 Cs (1 at 3.12, 1 at 3.67 and 1 at 3.72 Å). O4 has 1 W at 1.75 Å and 3 Cs (1 at 3.05 and 2 at 3.75 Å). The shortest W–W distance is 3.62 Å.", "Formation energy: −2.049 eV per atom, from bcc Cs (space group Im-3m), bcc W (space group Im-3m), trigonal Te (space group P3_121) and O₂ molecules.", "Magnetism: no moments survive from a start with parallel spins.", "Band gap (MS2): 3.00 eV, direct, at Γ. The valence bands are as high at K, to within 0.01 eV."]}, "run_times": {"this_calculation": ["The learned potential PET-MAD, first guess at the structure, which DFT may not use (36 atoms): 14 s on 4 vCPUs (Intel Xeon).", "VASP, MS2 single point (36 atoms, 18 k-points, spin-polarised, light settings): 32 min on 4 vCPUs (Intel Xeon).", "The learned potential PET-OMat, finite-difference Hessian to precondition DFT's relaxation, 3 runs (36 atoms): 17 to 18 s each on 4 vCPUs, summing to 53 s.", "VASP, MS2 relaxation, 3 runs (36 atoms): from 20 min (18 k-points, 3 steps) to 28 min (48 k-points, 3 steps) on 16 vCPUs, summing to 73 min.", "VASP, MS2 single point with band energies (36 atoms, 32 k-points, bands at 32 k-points): 26 min on 16 vCPUs (AMD EPYC).", "Together these used 28 vCPU-hours."]}}